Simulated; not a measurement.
{"formula": "Ac2ZnFeO6", "space_group": "C2/m", "property": "Bader charges", "method": {"name": "r²SCAN+U (U = 2.5 eV on Fe), with Bader's analysis of the density", "program": "our DFT code", "known_error": "In our tests on over 100 crystals, our DFT code's and VASP's mean charges of an element differed by 0.01 e in the median, and by about 0.3 e at most, in perchlorates, where our DFT code's match a calculation with all the electrons."}, "notes": ["A Bader charge is not an oxidation state: in a salt it's usually smaller, and in an alloy it also counts how the atoms share the space.", "Our own script averages the atoms' charges, and gives any maximum of the density on a bond between two like atoms of a non-metal or metalloid to those atoms.", "Electrons between the atoms, as in an electride, count as an atom's unless the density has a maximum there.", "The values leave out spin–orbit coupling.", "The remaining notes are on the crystal's structure and ground state.", "r²SCAN+U can choose the wrong magnetic order, or give one to a crystal that really has none."], "caution": "The crystal's structure or ground state is in some doubt; see the notes after the results.", "values": {"mean_charges_e": {"Zn": 1.41, "Fe": 1.92, "Ac": 2.29, "O": -1.32}, "mean_basin_volumes_Å3": {"Zn": 7.8, "Fe": 6.7, "Ac": 19.9, "O": 11.8}}, "structure": {"cell": {"a": 9.72, "b": 5.599, "c": 5.644, "beta": 125.45}, "sites": [["Zn", "2a", 0, 0, 0], ["Fe", "2d", 0, 0.5, 0.5], ["Ac", "4i", 0.25, 0, 0.7488], ["O", "4i", 0.256, 0, 0.2137], ["O", "8j", 0.022, 0.2552, 0.2783]], "relaxed_in": "r²SCAN+U (U = 2.5 eV on Fe)", "starting_structure": "a calculated one from the Alexandria database"}, "ground_state": {"method": "r²SCAN+U", "program": "our DFT code", "energy_above_hull_meV_per_atom": 0, "magnetic_order": "ferromagnetic"}, "notes_on_the_results": {"notes": ["The remaining notes are on the crystal's structure and ground state.", "The crystal comes out as a metal with its U, which suits insulators: a U favours moments, and an order of charges or orbitals that would open a gap can be missed."]}, "run_times": {"this_property": ["Our DFT code, r²SCAN+U single point with Bader charges (10 atoms, 9×9×9 k-mesh, spin-polarised): 76 s on 16 vCPUs (Intel Xeon)."]}}